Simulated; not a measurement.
{"formula": "LaScGe", "space_group": "I4/mmm", "property": "phonon spectrum", "method": {"name": "harmonic phonons by finite displacements in r²SCAN", "program": "The DFT code for the forces and phonopy 4.13 for the interpolation, with our own scripts for the force constants and sums", "known_error": "In our tests on crystals that r²SCAN makes magnetic metals, the highest optical frequency at Γ, without any longitudinal shift, was typically 4% from the measured one and at worst 19% (12 crystals), but it gave a stable ferromagnet (hcp Co) a large imaginary mode in two programs."}, "notes": ["The force constants are from frozen waves at 10 distinct wavevectors, on a superlattice that is at least 12 Å across.", "The electrons are smeared by 0.15 eV, which weakens any anomaly that comes from the Fermi surface.", "The sums over the modes are given whether or not the crystal survives to each temperature, and leave out anharmonicity, thermal expansion, the electrons' part and the spins' part.", "The k-points can move a metal's low modes far: in our tests a denser mesh raised one by half in one metal, and made a large imaginary one real in another.", "The spectrum is that of this magnetic state, and weak moments that the real metal lacks could hide an instability.", "An instability that the Fermi surface causes between the calculated wavevectors could be missed, as could a weak one to a uniform strain.", "The Debye temperature is that of a Debye spectrum with the same mean frequency, and can lie far from the usual one, which rests on the sound waves.", "The dispersion's lines are in the reciprocal axes of the conventional cell, and run from Γ up to the wave that doubles the primitive cell. A point with * is interpolated, which is least sure for the lowest branches, and can make a real mode imaginary.", "Wavevectors q are in the reciprocal axes of the conventional cell.", "The remaining notes are on the crystal's structure and ground state.", "r²SCAN can give a metal moments that are too large, or that the real one lacks, and can choose the wrong order."], "values": {"has_imaginary_modes": false, "highest_frequency_cm-1": 254, "optical_frequencies_at_gamma_cm-1": [82, 82, 111, 112, 112, 125, 129, 143, 143, 157, 162, 162, 198, 244, 244], "frequencies_at_zone_boundary_cm-1": {"q = (0, 0, 1)": [45, 45, 57, 57, 82, 88, 119, 121, 123, 123, 140, 140, 158, 161, 161, 205, 241, 241], "q = (1/2, 1/2, 0)": [68, 81, 82, 92, 95, 95, 97, 103, 120, 121, 137, 141, 142, 146, 167, 170, 214, 254], "q = (1/2, 0, 1/2)": [74, 90, 91, 92, 94, 102, 120, 121, 130, 135, 143, 147, 163, 167, 173, 189, 198, 199]}, "dispersion_cm-1": {"(ζ, 0, 0)": {"ζ = 0": [0, 0, 0, 82, 82, 111, 112, 112, 125, 129, 143, 143, 157, 162, 162, 198, 244, 244], "ζ = 1/4*": [49, 60, 79, 83, 91, 95, 121, 122, 123, 133, 139, 150, 154, 166, 170, 188, 221, 231], "ζ = 1/2": [74, 88, 92, 93, 94, 101, 119, 121, 131, 135, 142, 147, 163, 166, 174, 189, 198, 199], "ζ = 3/4*": [57, 69, 73, 78, 102, 104, 119, 120, 122, 124, 139, 152, 152, 165, 169, 190, 221, 230], "ζ = 1": [45, 45, 57, 57, 82, 88, 119, 121, 123, 123, 140, 140, 158, 161, 161, 205, 241, 241]}, "(ζ, ζ, 0)": {"ζ = 0": [0, 0, 0, 82, 82, 111, 112, 112, 125, 129, 143, 143, 157, 162, 162, 198, 244, 244], "ζ = 1/8*": [34, 36, 64, 84, 85, 103, 112, 123, 124, 131, 143, 147, 153, 157, 173, 193, 225, 243], "ζ = 1/4": [59, 69, 86, 91, 93, 104, 106, 121, 128, 136, 142, 144, 148, 156, 180, 182, 196, 242], "ζ = 3/8*": [72, 83, 92, 95, 95, 96, 103, 110, 120, 121, 140, 141, 147, 148, 164, 174, 213, 246], "ζ = 1/2": [68, 81, 82, 92, 95, 95, 97, 103, 120, 121, 137, 141, 142, 146, 167, 170, 214, 254]}, "(0, 0, ζ)": {"ζ = 0": [0, 0, 0, 82, 82, 111, 112, 112, 125, 129, 143, 143, 157, 162, 162, 198, 244, 244], "ζ = 1/4*": [13, 13, 24, 79, 79, 109, 114, 114, 124, 127, 143, 143, 157, 162, 162, 199, 244, 244], "ζ = 1/2": [26, 26, 47, 72, 72, 106, 118, 118, 123, 124, 142, 142, 157, 162, 162, 202, 243, 243], "ζ = 3/4*": [38, 38, 64, 64, 67, 98, 121, 121, 121, 121, 141, 141, 158, 162, 162, 204, 242, 242], "ζ = 1": [45, 45, 57, 57, 82, 88, 119, 121, 123, 123, 140, 140, 158, 161, 161, 205, 241, 241]}}, "density_of_states": {"bin_width_cm-1": 20, "percent_of_modes": [0, 1, 2, 8, 18, 14, 15, 18, 10, 5, 4, 3, 2]}, "mean_frequency_cm-1": 132, "mean_frequency_by_element_cm-1": {"La": 97, "Sc": 165, "Ge": 135}, "debye_temperature_of_the_mean_frequency_K": 254, "widest_gap_cm-1": 0, "zero_point_energy_meV_per_atom": 24.6, "vibrational_free_energy_meV_per_atom": {"50 K": 24, "100 K": 19, "200 K": -4, "298 K": -38, "600 K": -188, "1000 K": -445}, "vibrational_entropy_J_per_K_mol_atoms": {"50 K": 4.4, "100 K": 14.2, "200 K": 28.8, "298 K": 38.2, "600 K": 55.3, "1000 K": 68.0}, "isochoric_heat_capacity_J_per_K_mol_atoms": {"50 K": 9.5, "100 K": 18.4, "200 K": 23.0, "298 K": 24.0, "600 K": 24.7, "1000 K": 24.9}, "isochoric_specific_heat_at_298_K_J_per_g_K": 0.281, "mean_on_site_force_constant_N_per_m": {"La": 82, "Sc": 79, "Ge": 82}, "rms_displacement_along_one_axis_at_298_K_Å": {"La": 0.086, "Sc": 0.098, "Ge": 0.087}, "rms_displacement_along_one_axis_at_0_K_Å": {"La": 0.037, "Sc": 0.051, "Ge": 0.043}, "rms_displacement_by_axis_at_298_K_Å": {"La": {"c": 0.082, "perpendicular to c": 0.087}, "Sc": {"c": 0.106, "perpendicular to c": 0.094}, "Ge": {"c": 0.088, "perpendicular to c": 0.087}}}, "structure": {"cell": {"a": 4.371, "c": 16.376}, "sites": [["La", "4e", 0, 0, 0.1771], ["Sc", "4c", 0, 0.5, 0], ["Ge", "4e", 0, 0, 0.382]], "relaxed_in": "r²SCAN", "starting_structure": "a calculated one from the Materials Project"}, "ground_state": {"method": "r²SCAN", "program": "dft", "energy_above_hull_meV_per_atom": 0, "magnetic_order": "ferromagnetic"}, "notes_on_the_results": {"notes": ["The zone's boundary is listed only where a wave doubles the cell. The softest mode there has 38% of its kinetic energy on Ge, 37% on La and 25% on Sc, and moves the atoms mostly perpendicular to c.", "The spectrum has no gap wider than 6 cm⁻¹.", "The forces are those of its calculated ferromagnetic order at 0 K."]}, "run_times": {"this_property": ["r²SCAN single point (6 atoms, 576 k-points, spin-polarised): 33 s on 4 vCPUs (AMD EPYC).", "r²SCAN single point, 39 runs (spin-polarised): from 56 s (6 atoms, 576 k-points) to 6.1 min (24 atoms, 144 k-points) on 16 vCPUs (AMD EPYC), summing to 2.2 h.", "phonopy, phonon spectrum and thermal properties from given force constants (6 atoms): 2 s on 4 vCPUs (Intel Xeon).", "phonopy, phonon density of states from given force constants (6 atoms): 3 s on 4 vCPUs (Intel Xeon).", "phonopy, phonon dispersion from given force constants (6 atoms): 2 s on 4 vCPUs (Intel Xeon).", "Together these used 36 vCPU-hours."]}}